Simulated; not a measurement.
{"formula": "CaTa4O11", "space_group": "P6_322", "property": "a calculation that gave no result", "of": "relaxed structure and ground state", "method": {"name": "LAK", "program": "VASP 6.6.1", "in_general": "The crystal is relaxed with density functional theory in VASP, a plane-wave PAW code, using LAK, a meta-GGA functional, with spin. DFT starts from a learned potential's guess (PET-MAD or PET-OMat) where that lies near the starting structure, and from the starting structure too where the guess goes far. A few collinear magnetic orders are tried wherever a moment survives, and the relaxation keeps the starting symmetry unless such an order lowers it. All this is at 0 K, for perfectly ordered crystals, without zero-point energy, spin–orbit coupling, a Hubbard U or long-range dispersion forces. VASP gives the energies, forces and stresses, and our own optimiser moves the atoms and the cell, with the stress corrected for the finite cutoff."}, "notes": ["Its times may leave out other runs that it had begun."], "structure": {"relaxed_in": null, "starting_structure": "a measured one from the Crystallography Open Database", "before_relaxation": {"space_group": "P6_322", "cell": {"a": 6.217, "c": 12.271}, "sites": [["Ca", "2c", "1/3", "2/3", 0.25], ["Ta", "2d", "1/3", "2/3", 0.75], ["Ta", "6g", 0.6411, 0, 0], ["O", "4f", "1/3", "2/3", 0.038], ["O", "6g", 0.25, 0, 0], ["O", "12i", 0.059, 0.43, 0.656]]}}, "notes_on_the_results": {"notes": ["The electrons did not reach self-consistency."]}, "run_times": {"this_calculation": ["The learned potential PET-MAD, first guess at the structure, which DFT may not use (32 atoms): 18 s on 4 vCPUs (AMD EPYC).", "VASP, LAK single point, with its SCF unconverged, 2 runs (32 atoms, 18 k-points, spin-polarised, light settings): 1.9 to 2.1 h each on 4 vCPUs (Intel Xeon).", "VASP, check of an input that wasn't run, unfinished: 2 s on 4 vCPUs (Intel Xeon).", "Together these used 16 vCPU-hours."]}}